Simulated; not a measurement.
{"formula": "ZnIn2Te3Se", "space_group": "P1", "property": "band gap", "method": {"name": "HSE06, without phonons or spin–orbit coupling, but for the values that name the coupling", "program": "dft", "known_error": "In our tests on 150 semiconductors to which it gave 1 to 4 eV, HSE06 missed the measured gap by 0.3 eV on average, and was up to about 1 eV too narrow in ionic ones."}, "notes": ["The change that spin–orbit coupling makes to the gap is from HSE06 made self-consistent with it.", "In our tests on 16 gaps under 4 eV, HSE06 with the coupling was 0.2 eV narrower than measured on average, and it can be 1 eV narrower in an ionic crystal."], "values": {"band_gap_eV": 1.65, "gap_type": "direct", "valence_top_at": "Γ", "conduction_bottom_at": "Γ", "least_direct_gap_eV": 1.65, "band_gap_with_spin_orbit_eV": 1.4, "least_direct_gap_with_spin_orbit_eV": 1.4}, "structure": {"cell": {"a": 6.047, "b": 6.06, "c": 7.409, "alpha": 65.96, "beta": 65.98, "gamma": 89.43}, "sites": [["Zn", "1a", 0, 0, 0], ["In", "1a", 0.2355, 0.7572, 0.4841], ["In", "1a", 0.4818, 0.5195, 0.9975], ["Te", "1a", 0.393, 0.3567, 0.7263], ["Te", "1a", 0.6425, 0.1416, 0.2621], ["Te", "1a", 0.8585, 0.9348, 0.7283], ["Se", "1a", 0.0877, 0.6283, 0.247]], "relaxed_in": "r²SCAN+rVV10", "starting_structure": "a calculated one from the Open Quantum Materials Database"}, "ground_state": {"method": "r²SCAN+rVV10", "program": "dft", "energy_above_hull_meV_per_atom": 9, "band_gap_eV": 1.27, "band_gap_with_spin_orbit_eV": 1.06, "magnetic_order": "none"}, "run_times": {"this_property": ["HSE06 single point with band energies (7 atoms, 100 k-points, bands at 3 k-points): 33 s on 32 vCPUs (AMD EPYC).", "HSE06 single point (7 atoms, 3×3×3 k-mesh): 12 s on 16 vCPUs (AMD EPYC).", "HSE06+SOC single point (7 atoms, 3×3×3 k-mesh): 68 s on 16 vCPUs (AMD EPYC).", "Together these used 39 vCPU-minutes."]}}